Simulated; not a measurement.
{"formula": "MgHf2Nb3N6", "space_group": "C2/m", "property": "electric field gradients and quadrupole couplings", "method": {"name": "r²SCAN", "program": "dft", "known_error": "In our tests on 74 crystals, 83 quadrupole couplings of various elements lay typically 10% from the measured ones, and within 25% four times in five, though small ones can be far off."}, "notes": ["The gradients are for atoms at rest. Vzz is the tensor's principal value of largest size. A coupling is the size of eQVzz/h, for the isotope's tabulated quadrupole moment Q (Stone, IAEA, INDC(NDS)-0833, 2021). A site's number counts its element's sites in the structure's order.", "Spin–orbit coupling is left out, which can move the gradients at and beside Hf. In our tests it moved some heavy elements' by next to nothing, and Bi's in Bi₂Se₃ by over half."], "caution": "Some of these results are doubtful; see the notes after them.", "structure": {"cell": {"a": 13.786, "b": 3.122, "c": 6.307, "beta": 105.01}, "sites": [["Mg", "2a", 0, 0, 0], ["Hf", "4i", 0.339, 0, 0.6761], ["Nb", "2c", 0, 0, 0.5], ["Nb", "4i", 0.3421, 0, 0.1814], ["N", "4i", 0.1659, 0, 0.0792], ["N", "4i", 0.1701, 0, 0.5759], ["N", "4i", 0.4986, 0, 0.7605]], "relaxed_in": "r²SCAN", "starting_structure": "a calculated one from the Alexandria database"}, "values": {"sites": {"Mg": {"Vzz_1e21_V_per_m2": -0.38, "asymmetry": 0.88, "isotope": "25Mg", "quadrupole_coupling_size_MHz": 1.81, "highest_NQR_line_MHz": 0.487}, "Hf": {"Vzz_1e21_V_per_m2": -2.84, "asymmetry": 0.88, "isotope": "177Hf", "quadrupole_coupling_size_MHz": 231, "highest_NQR_line_MHz": 45.4}, "Nb1": {"Vzz_1e21_V_per_m2": -3.12, "asymmetry": 0.47, "Vzz_axis": "at 24° to its shortest bond (to N)", "isotope": "93Nb", "quadrupole_coupling_size_MHz": 24.2, "highest_NQR_line_MHz": 3.95}, "Nb2": {"Vzz_1e21_V_per_m2": -2.49, "asymmetry": 0.32, "Vzz_axis": "at 47° to its shortest bond (to N)", "isotope": "93Nb", "quadrupole_coupling_size_MHz": 19.3, "highest_NQR_line_MHz": 3.19}, "N1": {"Vzz_1e21_V_per_m2": 0.33, "asymmetry": 0.43, "isotope": "14N", "quadrupole_coupling_size_MHz": 0.161, "highest_NQR_line_MHz": 0.138}, "N2": {"Vzz_1e21_V_per_m2": 0.76, "asymmetry": 0.22, "isotope": "14N", "quadrupole_coupling_size_MHz": 0.373, "highest_NQR_line_MHz": 0.3}, "N3": {"Vzz_1e21_V_per_m2": -1.97, "asymmetry": 0.29, "isotope": "14N", "quadrupole_coupling_size_MHz": 0.974, "highest_NQR_line_MHz": 0.801}}}, "ground_state": {"method": "r²SCAN", "program": "dft", "energy_above_hull_meV_per_atom": 93, "magnetic_order": "none"}, "notes_on_the_results": {"notes": ["By Löwdin's projections, Nb1's d orbitals hold 4.02 electrons, and dxy + dx²−y² − (dxz + dyz)/2 − dz² is −0.19, with z along the axis of Vzz; Nb2's d orbitals hold 3.86 electrons, and dxy + dx²−y² − (dxz + dyz)/2 − dz² is −0.04, with z along the axis of Vzz. These counts move charge from anions to cations, so they compare only between sites with like neighbours, and to about 0.03 electron. A positive imbalance makes Vzz more positive, but uneven p orbitals, which aren't counted, often outweigh it.", "At Mg, Hf, N1, N2 and N3, a coarser mesh of k-points may change the gradient by up to a quarter, or by 0.04 × 10²¹ V/m² where it is small.", "Where the asymmetry is near 1, Vzz's sign and axis say little."]}, "run_times": {"this_property": ["r²SCAN single point with electric field gradients, 2 runs (12 atoms): 16 s (756 k-points) and 26 s (1,440 k-points) on 16 vCPUs (Intel Xeon).", "r²SCAN single point (12 atoms, 756 k-points): 13 s on 16 vCPUs (AMD EPYC).", "Together these used 15 vCPU-minutes."]}}